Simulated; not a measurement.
{"formula": "CrICl2", "space_group": "C2/m", "property": "Bader charges", "method": {"name": "r²SCAN+U+rVV10 (U = 1 eV on Cr), with Bader's analysis of the density", "program": "our DFT code", "known_error": "In our tests on over 100 crystals, our DFT code's and VASP's mean charges of an element differed by 0.01 e in the median, and by about 0.3 e at most, in perchlorates, where our DFT code's match a calculation with all the electrons."}, "notes": ["A Bader charge is not an oxidation state: in a salt it's usually smaller, and in an alloy it also counts how the atoms share the space.", "Our own script averages the atoms' charges, and gives any maximum of the density on a bond between two like atoms of a non-metal or metalloid to those atoms.", "The values leave out spin–orbit coupling.", "The remaining notes are on the crystal's structure and ground state.", "In our tests on five chlorides and bromides, the gap in r²SCAN with a U was up to 1.5 eV too narrow.", "r²SCAN+U+rVV10 can choose the wrong magnetic order, or give one to a crystal that really has none."], "structure": {"cell": {"a": 6.065, "b": 11.449, "c": 6.239, "beta": 102.55}, "sites": [["Cr", "4g", 0, 0.174, 0], ["I", "4i", 0.22, 0, 0.2552], ["Cl", "8j", 0.2311, 0.3154, 0.2209]], "relaxed_in": "r²SCAN+U+rVV10 (U = 1 eV on Cr)", "starting_structure": "a calculated one, made by putting other elements into a structure from the Materials Project or the Crystallography Open Database and relaxing it with the learned potential PET-OMat"}, "values": {"mean_charges_e": {"Cr": 1.51, "I": -0.33, "Cl": -0.59}, "mean_basin_volumes_Å3": {"Cr": 9.9, "I": 40.6, "Cl": 27.6}}, "ground_state": {"method": "r²SCAN+U+rVV10", "program": "our DFT code", "energy_above_hull_meV_per_atom": 9, "magnetic_order": "antiferromagnetic"}, "run_times": {"this_property": ["Our DFT code, r²SCAN+U+rVV10 single point with Bader charges (16 atoms, 96 k-points, spin-polarised): 42 s on 16 vCPUs (Intel Xeon)."]}}